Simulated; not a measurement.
{"subject": "Diffusion of one Cu adatom on monolayer MoSe₂", "series": ["Adatoms on monolayer MoSe₂, in which the adatom changes", "Cu adatoms on free-standing monolayers, in which the monolayer changes"], "substrate": "The cell has Mo₁₆Se₃₂ and one adatom, in 13.22 × 13.22 Å at 60°, and is 18.8 Å high. The sheet is free-standing, with no atom held, and its unstrained r²SCAN+rVV10 lattice constant is 3.304 Å. The clean slab was relaxed in each semilocal method, also from one random shake, which found nothing lower by over 0.02 eV.", "method": {"r²SCAN+rVV10": "Plane-wave PAW in the DFT code, with a cutoff of 450 eV (the middle of a smooth one), 2 × 2 k-points centred on Γ, Gaussian smearing of 0.01 eV extrapolated to zero, and a dipole correction. Spin is collinear, with a free moment. Each site and saddle is converged to 0.03 eV/Å on DFT's own forces, and each saddle's DFT curvature along its path is negative or nearly zero, unless a doubt says otherwise. Forces had an SCF tolerance of 1e-6 eV an atom, which is looser than the default. Each energy had the default, and the program's search for lower electronic states.", "rev-vdW-DF2": "Converged in the same way at its own lattice constant (-0.0%), with a cutoff of 420 eV. Its points began at r²SCAN+rVV10's, and it had no search of its own for other sites or paths.", "PBEsol": "Converged in the same way at its own lattice constant (-1.1%), with a cutoff of 420 eV. Its points began at r²SCAN+rVV10's, and it had no search of its own for other sites or paths.", "HSE06+D3(BJ)": "Single points on r²SCAN+rVV10's structures, at 420 eV, with the search for lower electronic states. D3 has its published weights, under which its coefficients can jump along a path, so the barriers are HSE06's without it. Only each route's highest saddle was repeated.", "search": "The learned potential PET-MAD-S v1.6.0 and then PET-OMat-S v1.0.0, corrected to this case's 16 r²SCAN+rVV10 points, proposed the structures. From 7 unlike places it found 2 sites and traced 2 paths between sites. Exchange with the surface's atoms isn't covered. Every energy here is DFT's, but which sites a saddle joins, and the stability of each point in other directions, rest on that corrected potential.", "left_out": "The energies have no zero-point or thermal part, and no spin–orbit coupling. The cell is neutral, and the surface has no defects but those named."}, "known_errors": ["Against 87 measured barriers on flat faces, mostly of metals, r²SCAN+rVV10's median error is 26% (0.08 eV), more often too high than too low, which misses our mark of 20%. Between cases that share an adatom or a substrate and differ by over 0.1 eV, it has the right order in 169 of 186 pairs, with a mean error of 47% of the mean difference. The measurements have errors too, and those of different laboratories sometimes differ severalfold. Only 9 of them aren't on metals (Ge(001), Si(001), TiO2(110), graphene), and there the median error is 31% (0.09 eV), or 26% in PBEsol.", "Against 26 measured adsorption energies of metal atoms, nearly all on metals, r²SCAN+rVV10's median error is 26% (0.53 eV; always guessing the measured median gives 15%), and it binds too strongly in 21. That misses our mark of 10%.", "A harder search from other starts, begun on another potential, was made for 10 random cases of this sort. It changed 1 of 8 barriers by over 0.03 eV (+0.03 eV), and 1 more had a value in only one of the searches. Rearranged structures are only met by chance, and it met one over 0.1 eV below the usual search's lowest in none of those cases. In one its lowest site was 0.4 eV (15%) higher.", "In 5 random cases on sheets, a wider cell changed barriers by a mean of 0.01 eV (2% of their mean size) and at most 0.02 eV, and adsorption energies by a mean of 0.03 eV (1% of their mean size) and at most 0.08 eV. In 1 case the larger cell gave no barrier."], "meanings": "An adsorption energy is from the clean slab and the free atom, and is negative where the atom binds. A barrier for hopping is the highest saddle on the lowest route that was found from the adatom's lowest site to a copy of it, less that site's energy. A structure counts as rearranged, and not as a site, if an atom of the slab has left its place, or if the adatom lies over 2 Å below where it would touch the slab from above (by covalent radii).", "energies_eV": {"barrier for hopping, in the easiest direction": {"r²SCAN+rVV10": 0.329, "rev-vdW-DF2": 0.206, "PBEsol": 0.326, "HSE06": 0.223}, "adsorption energy": {"r²SCAN+rVV10": -1.617, "rev-vdW-DF2": -1.25, "PBEsol": -1.628, "HSE06+D3(BJ)": -1.382}}, "agreement_between_methods": ["The barrier for hopping spans 0.123 eV among these 4 methods, or 45% of their mean size.", "The adsorption energy spans 0.378 eV among these 4 methods, or 26% of their mean size.", "They agree on the sign of each energy that more than one of them gives."], "rates_per_second": {"about": "At 25, 100, 250 and 400 °C, for crossing one copy of that saddle from the site that its barrier counts from, by transition-state theory with no tunnelling or recrossing. Every method takes r²SCAN+rVV10's prefactors, which treat the adatom alone, on a held slab, as a quantum harmonic oscillator. The prefactors haven't been checked against measurements, and an error of 0.1 eV in a barrier changes a rate 49-fold at 25 °C and 5.6-fold at 400 °C.", "hopping, in the easiest direction": {"prefactor": "5.4e12, 5.3e12, 5.3e12, 5.3e12 (from vibrations of 4.3, 4.3 and 4.3 THz at the site, and 3.9 and 4.0 THz across the saddle)", "r²SCAN+rVV10": "1.5e7, 1.9e8, 3.6e9, 1.8e10", "rev-vdW-DF2": "1.8e9, 8.8e9, 5.5e10, 1.5e11", "PBEsol": "1.7e7, 2.1e8, 3.8e9, 1.9e10", "HSE06": "9.1e8, 5.2e9, 3.8e10, 1.1e11", "fastest_over_slowest": "1.2e2, 46, 15, 8.3"}}, "routes_in_r²SCAN+rVV10": {"barrier for hopping, in the easiest direction": "Routes of this height span the whole plane. On the corrected potential one of them has 2 moves, of 1.9 and 1.9 Å, and advances by (-1.6, -2.9) Å."}, "sites_and_saddles_in_r²SCAN+rVV10": {"lowest site": {"place": "the site above Mo", "nearest_neighbours_A": "3 Se at 2.33, 1 Mo at 2.87", "height_over_the_clean_slab's_outermost_atom_A": 1.27, "most_displaced_atom_of_the_slab": "Se, by 0.10 Å", "adatom's_Bader_charge_e": 0.3, "adatom's_Hirshfeld_moment_muB": 0.29, "cell's_moment_muB": 1.0, "highest_filled_and_lowest_empty_level_at_the_sampled_k_points_from_the_vacuum_eV": {"r²SCAN+rVV10": [-4.25, -3.81], "HSE06+D3(BJ)": [-4.18, -3.47]}, "atoms_around_the_adatom_A": "Cu 0.00 0.00 0.00; Se 0.00 -1.99 -1.21; Se -1.73 1.00 -1.21; Se 1.73 1.00 -1.21; Mo 0.00 0.00 -2.87; Se -3.32 -1.92 -1.26; Se 0.00 3.84 -1.26; Se 3.32 -1.92 -1.26"}, "saddle of the hop": {"energy_over_the_lowest_site_eV": 0.329, "place": "0.9 Å from a hexagon's centre", "nearest_neighbours_A": "2 Se at 2.34", "height_over_the_clean_slab's_outermost_atom_A": 1.65, "most_displaced_atom_of_the_slab": "Se, by 0.05 Å", "adatom's_Bader_charge_e": 0.26, "adatom's_Hirshfeld_moment_muB": 0.35, "cell's_moment_muB": 1.0, "highest_filled_and_lowest_empty_level_at_the_sampled_k_points_from_the_vacuum_eV": {"r²SCAN+rVV10": [-4.35, -3.93], "HSE06+D3(BJ)": [-4.21, -3.58]}, "adatom's_rough_share_of_the_motion_along_the_path": 0.96, "atoms_around_the_adatom_A": "Cu 0.00 0.00 0.00; Se -0.79 1.50 -1.62; Se 0.90 -1.44 -1.62; Se -2.40 -1.39 -1.63; Se 2.55 1.47 -1.63; Mo 0.89 0.51 -3.28; Mo -2.41 0.52 -3.29; Mo -0.76 -2.35 -3.29"}, "other site 1": {"energy_over_the_lowest_site_eV": 0.189, "place": "a hexagon's centre", "nearest_neighbours_A": "3 Se at 2.41", "height_over_the_clean_slab's_outermost_atom_A": 1.48, "most_displaced_atom_of_the_slab": "Se, by 0.05 Å", "adatom's_Bader_charge_e": 0.32, "adatom's_Hirshfeld_moment_muB": 0.26, "cell's_moment_muB": 1.0, "highest_filled_and_lowest_empty_level_at_the_sampled_k_points_from_the_vacuum_eV": {"r²SCAN+rVV10": [-4.3, -3.96]}, "atoms_around_the_adatom_A": "Cu 0.00 0.00 0.00; Se 0.00 1.93 -1.44; Se -1.67 -0.97 -1.44; Se 1.67 -0.97 -1.44; Mo -1.65 0.95 -3.11; Mo 1.65 0.95 -3.11; Mo 0.00 -1.91 -3.11; Se -3.32 1.91 -1.47; Se 3.32 1.91 -1.47; Se 0.00 -3.83 -1.47"}}, "clean_surface": {"band_edges_on_a_Γ_centred_3x3_mesh_from_the_vacuum_eV": {"r²SCAN+rVV10": [-5.58, -4.01], "HSE06+D3(BJ)": [-5.72, -3.81]}, "the_same_at_the_k_points_of_the_adatom's_runs,_which_can_miss_the_edges": {"r²SCAN+rVV10": [-5.69, -3.86], "HSE06+D3(BJ)": [-5.86, -3.64]}}, "free_atom": {"moment_muB": {"r²SCAN+rVV10": 1.0, "rev-vdW-DF2": 1.0, "PBEsol": 1.0, "HSE06+D3(BJ)": 1.0}}, "run_times": ["r²SCAN+rVV10 scan of a sheet's lattice constant in the DFT code (3 atoms): 17 s on 8 vCPUs (AMD EPYC).", "r²SCAN+rVV10 relaxation of a clean slab (48 atoms): 177 s on 16 vCPUs (AMD EPYC).", "search for sites and paths on the learned potential PET-MAD-S v1.6.0 (49 atoms): 40 s on 8 vCPUs (Intel Xeon).", "r²SCAN+rVV10 single points that steer the search in the DFT code, 4 runs (49 atoms): 66 to 170 s each on 16 vCPUs (AMD EPYC, AMD EPYC 9755, Intel Xeon).", "search for sites and paths on the learned potential PET-OMat-S v1.0.0, corrected to the DFT points so far, 3 runs (49 atoms): 70 to 156 s each on 8 vCPUs (AMD EPYC).", "r²SCAN+rVV10 points that settle a minimum, and its search for lower states, in the DFT code, 2 runs (49 atoms): 438 to 631 s each on 16 vCPUs (AMD EPYC, Intel Xeon).", "r²SCAN+rVV10 points that settle a saddle, and its search for lower states, in the DFT code (49 atoms): 1,217 s on 16 vCPUs (Intel Xeon).", "r²SCAN+rVV10 single point of a clean slab, with the search for lower states, in the DFT code (48 atoms): 176 s on 16 vCPUs (AMD EPYC).", "r²SCAN+rVV10 states of a free atom in the DFT code (1 atoms): 31 s on 8 vCPUs (AMD EPYC).", "r²SCAN+rVV10 single point of a clean slab, for its band edges, in the DFT code (48 atoms): 9 s on one H200.", "r²SCAN+rVV10 single points for the adatom's vibrations in the DFT code, 2 runs (49 atoms): 318 to 366 s each on 16 vCPUs (AMD EPYC 9755, Intel Xeon).", "rev-vdW-DF2 scan of a sheet's lattice constant in the DFT code (3 atoms): 22 s on 8 vCPUs (AMD EPYC).", "rev-vdW-DF2 relaxation of a clean slab, 2 runs (48 atoms): 13 to 74 s each on 16 vCPUs (AMD EPYC).", "rev-vdW-DF2 single point of a clean slab, with the search for lower states, in the DFT code (48 atoms): 49 s on 16 vCPUs (AMD EPYC).", "rev-vdW-DF2 states of a free atom in the DFT code (1 atoms): 23 s on 8 vCPUs (AMD EPYC).", "rev-vdW-DF2 points that settle a minimum, and its search for lower states, in the DFT code, 2 runs (49 atoms): 284 to 327 s each on 16 vCPUs (AMD EPYC, Intel Xeon 6975P-C).", "rev-vdW-DF2 points that settle a saddle, and its search for lower states, in the DFT code (49 atoms): 354 s on 16 vCPUs (AMD EPYC 9755).", "PBEsol scan of a sheet's lattice constant in the DFT code (3 atoms): 14 s on 8 vCPUs (AMD EPYC).", "PBEsol relaxation of a clean slab, 2 runs (48 atoms): 9 to 67 s each on 16 vCPUs (AMD EPYC).", "PBEsol single point of a clean slab, with the search for lower states, in the DFT code (48 atoms): 39 s on 16 vCPUs (AMD EPYC).", "PBEsol states of a free atom in the DFT code (1 atoms): 11 s on 8 vCPUs (AMD EPYC).", "PBEsol points that settle a minimum, and its search for lower states, in the DFT code, 2 runs (49 atoms): 204 to 459 s each on 16 vCPUs (AMD EPYC, Intel Xeon).", "PBEsol points that settle a saddle, and its search for lower states, in the DFT code (49 atoms): 148 s on 16 vCPUs (AMD EPYC).", "HSE06+D3(BJ) single point of a clean slab, with the search for lower states, in the DFT code (48 atoms): 41 s on one H200.", "HSE06+D3(BJ) states of a free atom in the DFT code (1 atoms): 22 s on 8 vCPUs (AMD EPYC).", "HSE06+D3(BJ) single point of a clean slab, for its band edges, in the DFT code (48 atoms): 15 s on one H200.", "HSE06+D3(BJ) single points, with the search for lower states, in the DFT code (49 atoms): 92 s on one H100."]}